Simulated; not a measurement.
{"material": "amorphous Zr₆₀Ta₄₀ oxide", "family": "amorphous high-κ oxides", "design": {"base": "Zr", "second": "Ta", "second_percent": 40, "third": null, "third_percent": 0, "fourth": null, "fourth_percent": 0, "nitrogen": 0}, "nominal_atomic_percent": {"O": 68.75, "Ta": 12.5, "Zr": 18.75}, "method": "One cell of this glass, which learned potentials quenched from the melt and DFT then relaxed. One cell's values scatter about the glass's. Springs kept the hot anions from pairing. So fast a quench leaves more disorder than a real glass has, and the composition may really crystallise or unmix. VASP then calculated the cells in r²SCAN+rVV10 at one k-point, without spin. A cell counts as relaxed if no force is over 0.15 eV/Å. A learned potential proposes how the ions follow a strain or a field, and directions in which it slides are pinned. That can leave one cell's modulus a fifth too high. The moduli are Voigt's averages, an upper bound. Neighbours are counted within 1.32 times the cation's usual distance to its three nearest anions, and their means are over the cations. The mean bond length averages each kind of bond's median. The formation energy is from the elements' crystals and molecules, whose runs had their own cutoff and k-meshes, with no correction. The electrons' responses are plain r²SCAN's. The spectrum is of independent electrons on a finer mesh, with the empty bands raised by HSE06's shift. Tauc's line is fitted where α is 30,000 to 200,000 per cm, and no gap is given where it ends well below the cells' lowest transitions. The index is at 633 nm, from ε∞ in a finite field, with that spectrum's dispersion.", "check_against_measurements": {"summary": "Against measurements on dense films and bulk glasses of oxides and oxynitrides, this method's mean error, and its root-mean-square error in a change, were: density 1% low and 5% (45 cases); Young's modulus 18% low and 21% (29 cases); index 1% high and 3% (34 cases); dielectric constant κ 3% low and 37% (76 cases); Tauc gap 13% low and 23% (31 cases, and 1 with no value). Over amorphous materials of all sorts, they were 1% high and 2% for 50 bond lengths, and 1% high and 13% for 53 coordination numbers. No formation energy or thermal conductivity was compared.", "properties": {"density": {"bar": "met", "least_change_taken_as_resolved": "12%"}, "Young's modulus": {"bar": "missed, with an error in a change of 21% (23% among films), against a bar of 11% and 64% for predicting no change", "least_change_taken_as_resolved": "26%"}, "refractive index": {"bar": "missed, with an error in a change of 4.1% among films, against a bar of 3.5% and 19% for predicting no change", "least_change_taken_as_resolved": "7%"}, "dielectric constant κ": {"bar": "missed, with an error in a change of 37% (45% among films), against a bar of 15% and 90% for predicting no change", "least_change_taken_as_resolved": "57%"}, "Tauc gap": {"bar": "missed, with an error in a change of 23%, against a bar of 9% and 39% for predicting no change", "least_change_taken_as_resolved": "26%"}, "mean bond length": {"bar": "missed, with an error in a change of 2.7% among films, against a bar of 2% and 22% for predicting no change", "least_change_taken_as_resolved": "4%"}, "mean coordination number": {"bar": "missed, with an error in a change of 13% (15% among films), against a bar of 10% and 69% for predicting no change", "least_change_taken_as_resolved": "17%"}}}, "known_limit": "In the comparison with measurements, five of nine films with much La or Zr had a calculated κ of 1.6 to 1.8 times the measured one, though two of LaLuO₃ had a third too little. So a rise in κ that comes from adding either may not be real.", "atoms_in_the_cell": {"O": 66, "Ta": 12, "Zr": 18}, "density_g_per_cm3": 6.926, "youngs_modulus_gpa": 137.844, "mean_coordination": 6.467, "mean_bond_length_angstrom": 2.092, "formation_energy_ev_per_atom": -3.393, "static_dielectric_constant": 25.643, "refractive_index": 2.222, "tauc_gap_ev": 4.714, "bulk_modulus_gpa": 132.185, "shear_modulus_gpa": 51.97, "electronic_dielectric_constant": 4.747, "hse06_gap_between_levels_at_gamma_ev": 4.861, "failures": [], "structure_from_the_learned_potential": {"cubic_cell_side_angstrom": 10.621, "positions_angstrom": {"O": [[0.14, 5.561, 8.779], [7.465, 8.856, 3.882], [9.799, 9.216, 3.392], [10.029, 5.182, 6.168], [9.634, 2.827, 8.619], [8.165, 9.58, 9.687], [4.936, 9.541, 8.965], [10.429, 0.692, 5.165], [9.364, 2.564, 0.399], [4.931, 3.124, 1.391], [5.568, 4.854, 8.861], [10.328, 8.13, 1.106], [0.182, 0.181, 10.146], [0.053, 5.131, 0.612], [2.809, 1.212, 5.522], [9.895, 8.702, 6.178], [8.697, 3.125, 5.449], [7.292, 2.763, 2.575], [6.696, 0.752, 5.6], [7.188, 8.864, 6.455], [5.746, 7.383, 9.494], [9.832, 3.724, 3.08], [4.882, 4.924, 3.286], [7.569, 4.422, 0.563], [8.321, 1.037, 3.806], [4.776, 8.88, 5.679], [6.599, 1.189, 9.611], [4.445, 1.004, 7.484], [4.113, 0.281, 0.682], [2.702, 7.064, 3.992], [8.785, 0.55, 7.573], [2.924, 4.574, 1.58], [1.851, 9.811, 2.191], [2.58, 0.573, 9.359], [4.05, 2.61, 9.365], [4.239, 10.344, 3.602], [2.37, 9.385, 7.297], [5.539, 6.201, 5.892], [1.635, 9.227, 4.705], [5.267, 7.73, 3.323], [4.073, 8.043, 1.005], [7.984, 5.876, 2.817], [7.052, 4.375, 4.308], [5.069, 2.277, 4.201], [6.454, 9.693, 1.592], [10.522, 6.179, 3.666], [1.33, 2.707, 0.471], [3.744, 7.115, 7.648], [8.054, 6.943, 8.391], [0.28, 1.253, 2.485], [0.011, 8.238, 8.745], [1.737, 6.754, 1.704], [0.847, 0.857, 7.624], [1.691, 3.574, 8.78], [8.106, 6.629, 5.4], [2.178, 8.623, 9.925], [5.441, 5.669, 0.934], [7.82, 7.38, 0.672], [6.136, 3.31, 6.415], [2.749, 1.676, 2.555], [8.669, 0.326, 1.2], [1.04, 3.032, 6.368], [3.382, 4.162, 6.89], [3.036, 6.073, 9.985], [2.241, 3.985, 3.873], [1.31, 6.797, 6.581]], "Ta": [[9.17, 1.896, 2.222], [5.174, 4.709, 7.007], [6.671, 4.633, 2.255], [0.14, 3.658, 9.978], [4.804, 0.811, 9.455], [4.719, 9.564, 1.972], [3.773, 3.209, 2.995], [8.897, 5.118, 4.492], [3.854, 7.707, 9.382], [6.31, 7.775, 4.987], [7.053, 2.395, 4.609], [1.133, 9.835, 8.626]], "Zr": [[0.87, 8.117, 3.042], [7.158, 6.025, 10.118], [1.536, 0.494, 4.046], [2.562, 1.983, 7.568], [8.74, 0.917, 9.656], [1.835, 0.735, 0.795], [8.425, 8.949, 1.764], [1.305, 4.854, 7.134], [9.912, 1.996, 6.691], [4.712, 0.38, 5.483], [8.742, 9.939, 5.165], [6.944, 8.762, 8.482], [3.811, 6.474, 2.376], [9.711, 7.036, 7.123], [0.913, 4.807, 2.555], [2.796, 7.969, 5.887], [4.155, 4.275, 10.504], [0.718, 7.03, 10.424]]}}, "structure_relaxed_by_dft": {"cubic_cell_side_angstrom": 10.53, "positions_angstrom": {"O": [[0.252, 5.482, 8.773], [7.164, 8.965, 4.102], [9.424, 9.263, 3.169], [9.969, 5.131, 6.182], [9.849, 2.716, 8.563], [8.404, 9.525, 9.732], [4.927, 9.349, 9.106], [10.398, 0.72, 5.053], [9.413, 2.72, 0.392], [4.631, 2.951, 1.184], [5.423, 4.618, 8.841], [10.028, 7.893, 1.05], [0.239, 0.175, 10.022], [0.262, 5.057, 0.754], [2.868, 1.147, 5.51], [9.696, 8.666, 5.99], [8.641, 3.152, 5.463], [7.22, 2.906, 2.495], [6.713, 0.817, 5.596], [7.029, 8.769, 6.669], [5.454, 7.1, 8.694], [9.733, 3.878, 3.129], [4.881, 4.821, 3.156], [7.692, 4.678, 0.568], [8.257, 1.185, 3.762], [4.65, 8.748, 5.762], [6.645, 1.002, 9.493], [4.476, 0.776, 7.45], [4.092, 0.226, 0.74], [2.626, 6.401, 4.033], [8.79, 0.587, 7.454], [2.834, 4.595, 1.647], [1.647, 9.732, 2.201], [2.63, 0.514, 9.261], [4.117, 2.489, 9.127], [4.033, 10.198, 3.638], [2.674, 8.753, 7.631], [5.304, 6.112, 5.694], [1.65, 8.998, 4.652], [5.051, 7.718, 3.325], [4.151, 8.013, 0.908], [7.788, 6.184, 2.839], [7.049, 4.456, 4.251], [5.041, 2.227, 4.126], [6.46, 9.828, 1.789], [10.334, 6.285, 3.777], [1.583, 2.646, 0.344], [3.369, 6.288, 7.425], [8.027, 6.819, 8.4], [0.323, 1.39, 2.479], [0.029, 8.149, 8.648], [1.694, 6.877, 1.804], [1.021, 0.628, 7.385], [2.039, 3.775, 8.806], [7.98, 6.6, 5.524], [2.104, 8.608, 10.04], [5.303, 5.554, 0.837], [7.081, 7.683, 0.195], [6.129, 3.393, 6.311], [2.78, 1.552, 2.533], [8.584, 0.543, 1.125], [1.127, 3.068, 6.497], [3.44, 3.821, 6.624], [2.883, 6.159, 9.956], [2.156, 3.693, 3.87], [1.137, 6.856, 6.44]], "Ta": [[9.139, 2.035, 2.214], [5.036, 4.708, 6.942], [6.698, 4.813, 2.227], [0.326, 3.696, 9.922], [4.802, 0.734, 9.474], [4.749, 9.394, 2.088], [3.754, 3.151, 2.922], [8.87, 5.124, 4.569], [3.646, 7.669, 8.978], [6.285, 7.73, 5.158], [6.966, 2.486, 4.555], [1.165, 9.708, 8.598]], "Zr": [[0.521, 8.151, 3.044], [6.841, 5.888, 9.832], [1.632, 0.473, 3.999], [2.677, 1.937, 7.507], [8.779, 1.032, 9.546], [1.923, 0.662, 0.802], [8.304, 9.008, 1.287], [1.544, 4.956, 7.115], [9.953, 2.019, 6.567], [4.748, 0.3, 5.479], [8.55, 10.031, 5.177], [6.915, 8.677, 8.711], [3.797, 6.444, 2.211], [9.613, 7.034, 7.042], [1.036, 4.946, 2.764], [2.816, 7.617, 5.624], [3.82, 4.13, 10.302], [0.777, 6.944, 10.369]]}}, "run_times": ["melt and quench on the learned potential PET-MAD-S 1.6 (with VASP's single points, to correct its pressure), 6 runs (96 to 99 atoms): 2,937 to 3,166 s each on 4 vCPUs (Intel Xeon).", "r²SCAN+rVV10 relaxation in VASP, 6 runs (96 to 99 atoms): 292 to 1,304 s each on 16 vCPUs (AMD EPYC, Intel Xeon).", "r²SCAN response to a field in VASP, 4 runs (96 to 99 atoms): 1,890 to 2,385 s each on 16 vCPUs (AMD EPYC, Intel Xeon).", "r²SCAN+rVV10 force constants in VASP, 4 runs (96 to 99 atoms): 435 to 702 s each on 16 vCPUs (AMD EPYC, Intel Xeon).", "r²SCAN+rVV10 elastic constants in VASP, 6 runs (96 to 99 atoms): 502 to 1,195 s each on 16 vCPUs (AMD EPYC, Intel Xeon).", "HSE06 levels in VASP, 4 runs (96 to 99 atoms): 176 to 360 s each on 16 vCPUs (AMD EPYC, Intel Xeon).", "r²SCAN optical spectrum in VASP, 4 runs (96 to 99 atoms): 463 to 715 s each on 16 vCPUs (AMD EPYC, Intel Xeon)."]}